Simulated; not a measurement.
{"formula": "Y6Te3SeS2", "space_group": "C2/m", "property": "plasma frequency and Fermi velocity", "method": {"name": "r²SCAN+rVV10", "program": "The DFT code and BoltzTraP2 26.3.1", "known_error": "In our tests on 28 metals, its plasma frequencies missed the measured ones by 13% in the median and were mostly too high, most of all in the magnets Fe and FeSn, at 1.7 and 2.6 times the measured."}, "notes": ["BoltzTraP2 interpolated the bands from 4395 irreducible k-points. The sums over the Fermi surface are at 300 K, without spin–orbit coupling. The plasma frequency is Drude's, unscreened. All electrons are taken to have one mean free path λ, which isn't calculated. Correlations that make electrons heavier are left out."], "values": {"plasma_frequency_eV": 2.57, "rms_fermi_velocity_1e5_m_per_s": 4.66, "resistivity_times_mean_free_path_1e-16_ohm_m2": 37.0, "lowest_plasma_frequency_eV": 1.24, "highest_plasma_frequency_eV": 3.06, "resistivity_times_mean_free_path_along_best_axis_1e-16_ohm_m2": 26.3, "resistivity_times_mean_free_path_along_worst_axis_1e-16_ohm_m2": 134}, "structure": {"cell": {"a": 7.11, "b": 12.335, "c": 7.311, "beta": 108.93}, "sites": [["Y", "4i", 0.2216, 0, 0.7042], ["Y", "8j", 0.2423, 0.3272, 0.7076], ["Te", "2a", 0, 0, 0], ["Te", "4g", 0, 0.3372, 0], ["Se", "2d", 0, 0.5, 0.5], ["S", "4h", 0, 0.1675, 0.5]], "relaxed_in": "r²SCAN+rVV10", "starting_structure": "a calculated one from the Alexandria database"}, "ground_state": {"method": "r²SCAN+rVV10", "program": "dft", "energy_above_hull_meV_per_atom": 38, "magnetic_order": "none"}, "notes_on_the_results": {"notes": ["The plasma frequency is 3.06 eV along b, 2.99 at 2° from a and 1.24 at 2° from the normal to the ab plane, with a root mean square of 2.57. On their own k-mesh, these sums have 0.30 states per eV and atom at the Fermi level.", "The resistivity times λ is 26.3 × 10⁻¹⁶ Ω m² along b, 28.0 along a and 134 normal to the ab plane, with a harmonic mean of 37.0."]}, "run_times": {"this_property": ["r²SCAN+rVV10 single point with band energies, 11 runs (12 atoms, 160 k-points): from 18 s (bands at 88 k-points) to 90 s (bands at 1,573 k-points) on 16 vCPUs (AMD EPYC), summing to 8.0 min.", "BoltzTraP2, band interpolation and Boltzmann transport, 4 runs (12 atoms, 6 bands): from 3 s (227 irreducible k-points) to 12 s (1,573 irreducible k-points) on 4 vCPUs (AMD EPYC), summing to 23 s.", "BoltzTraP2, band interpolation and Boltzmann transport (12 atoms, 6 bands, 4,395 irreducible k-points): 44 s on 32 vCPUs (Intel Xeon).", "Together these used 2.5 vCPU-hours."]}}